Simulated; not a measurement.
{"formula": "La2ScRh4P3", "space_group": "P-4m2", "property": "electric field gradients and quadrupole couplings", "method": {"name": "r²SCAN", "program": "dft", "known_error": "In our tests on 74 crystals, 83 quadrupole couplings of various elements lay typically 10% from the measured ones, and within 25% four times in five, though small ones can be far off."}, "notes": ["The gradients are for atoms at rest. Vzz is the tensor's principal value of largest size. A coupling is the size of eQVzz/h, for the isotope's tabulated quadrupole moment Q (Stone, IAEA, INDC(NDS)-0833, 2021). A site's number counts its element's sites in the structure's order."], "structure": {"cell": {"a": 4.037, "c": 10.85}, "sites": [["La", "2g", 0, 0.5, 0.2648], ["Sc", "1a", 0, 0, 0], ["Rh", "1c", 0.5, 0.5, 0.5], ["Rh", "1d", 0, 0, 0.5], ["Rh", "2g", 0, 0.5, 0.848], ["P", "1b", 0.5, 0.5, 0], ["P", "2g", 0, 0.5, 0.6265]], "relaxed_in": "r²SCAN", "starting_structure": "a calculated one from the Alexandria database"}, "values": {"sites": {"La": {"Vzz_1e21_V_per_m2": 5.58, "asymmetry": 0.18, "isotope": "139La", "quadrupole_coupling_size_MHz": 27.8, "highest_NQR_line_MHz": 5.93}, "Sc": {"Vzz_1e21_V_per_m2": 2.04, "asymmetry": 0.0, "Vzz_axis": "along c", "isotope": "45Sc", "quadrupole_coupling_size_MHz": 10.9, "highest_NQR_line_MHz": 2.33}, "Rh1": {"Vzz_1e21_V_per_m2": -6.93, "asymmetry": 0.0}, "Rh2": {"Vzz_1e21_V_per_m2": -2.92, "asymmetry": 0.0}, "Rh3": {"Vzz_1e21_V_per_m2": 20.5, "asymmetry": 0.02}, "P1": {"Vzz_1e21_V_per_m2": 2.57, "asymmetry": 0.0}, "P2": {"Vzz_1e21_V_per_m2": -1.83, "asymmetry": 0.53}}}, "ground_state": {"method": "r²SCAN", "program": "dft", "energy_above_hull_meV_per_atom": 88, "magnetic_order": "none"}, "notes_on_the_results": {"notes": ["At La, Rh1, Rh2, Rh3, P1 and P2, a coarser mesh of k-points may change the gradient by up to a quarter, or by 0.04 × 10²¹ V/m² where it is small."]}, "run_times": {"this_property": ["r²SCAN single point with electric field gradients (10 atoms, 2,250 k-points): 49 s on 16 vCPUs (Intel Xeon).", "r²SCAN single point with electric field gradients (10 atoms, 968 k-points): 26 s on 4 vCPUs (AMD EPYC).", "Together these used 15 vCPU-minutes."]}}